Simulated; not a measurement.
{"formula": "YScO3", "space_group": "Ibca", "property": "doping limits", "method": {"name": "r²SCAN supercells of the charged native defects, at one k-point, corrected for their size, and set against HSE06's band edges, with the energies of some that come near setting a limit from a larger supercell of 160 atoms", "program": "VASP 6.6.1, with our DFT code for the band edges and the permittivity, and pydefect 0.10.1 for the correction", "known_error": "Where two crystals' limits differed by 0.75 eV or more, the one with the lower value had reached the higher measured carrier density in 26 of 26 p-type pairs, mostly against three oxides, and 36 of 47 n-type ones, and in wide gaps the limits can be too hopeful by 0.7 eV or more."}, "notes": ["The limits are from vacancies of Y, Sc and O; interstitial Y, Sc and O; the antisites O on Y, O on Sc, Y on O and Sc on O. Net charges are in brackets, with any spin. With its electrons paired, each is taken at its usual charges, or, if it has none, at growing charges of both signs, up to one that is too great for it, and beyond 4 only as far as its ions' full charges lead. Unpaired electrons are tried where one of those states has a level for them. A listed state needn't be the defect's stable one anywhere in the gap, and at a high charge may include carriers that the host traps beside it. The supercell has 80 atoms, and its images lie 10.2 Å apart. There, at one mean-value k-point, away from Γ, VASP relaxed 148 defect structures with PBEsol, and then, with r²SCAN, each defect's best at each charge that it held. A relaxation stops, often at its first step in the second functional, once it is predicted to gain under 4 meV more in the first or 8 meV in the second, and that gain is counted. One that runs out of steps may have up to 50 meV left. The size correction (after Kumagai and Oba) uses a static permittivity of 14.6 to 17.7 by axis.", "A limit is the Fermi level at which the first of these native defects costs nothing, and says nothing of whether a dopant dissolves or is shallow.", "The remaining notes are on the crystal's structure and ground state.", "The gap in r²SCAN is typically 20 to 30% too narrow, by our tests."], "caution": "Some of these results are doubtful; see the notes after them.", "structure": {"cell": {"a": 10.187, "b": 10.213, "c": 10.293}, "sites": [["Y", "8d", 0.25, 0.0322, 0], ["Y", "8e", 0, 0.25, 0.0361], ["Sc", "8b", 0.25, 0.25, 0.25], ["Sc", "8c", 0.4626, 0, 0.25], ["O", "16f", 0.1098, 0.1505, 0.8744], ["O", "16f", 0.1163, 0.1082, 0.1616], ["O", "16f", 0.1577, 0.1224, 0.6182]], "relaxed_in": "r²SCAN", "starting_structure": "an ordered model of a disordered alloy, made by putting other elements into a structure from the Materials Project or the Crystallography Open Database and relaxing it with the learned potential PET-OMat"}, "values": {"host_band_gap_eV": 5.62, "p_type_limit_above_valence_band_eV": null, "n_type_limit_below_conduction_band_eV": -0.03, "growth_for_these_limits": "the best for each doping", "are_only_lower_bounds": true}, "ground_state": {"method": "r²SCAN", "program": "our DFT code", "energy_above_hull_meV_per_atom": 38, "magnetic_order": "none"}, "notes_on_the_results": {"notes": ["Aligned by the mean electrostatic potential, HSE06's valence-band top lies 0.72 eV below r²SCAN's, and its conduction-band bottom 0.36 eV above r²SCAN's, whose gap is 4.54 eV with the supercell's settings. The chemical potentials are bounded by the crystal's competing phases, calculated in our DFT code with r²SCAN at 0 K, and by O₂ at 1000 K and 1 bar, with free energies from CODATA and the NIST-JANAF tables. Any lower form of its own formula is ignored. These energies put the crystal 38 meV per atom above its competing phases of other formulas, so it is taken as level with them, which narrows the chemical potentials' range or fixes them.", "With r²SCAN, VASP also relaxed the defects that come within 0.2 eV of setting the n-type limit in a larger supercell, of 160 atoms whose images lie 14.4 Å apart, and corrected them likewise. That changed their energies by −0.14 eV for interstitial O (2−). The results include those changes, while the structures and the other defects' energies are the first cell's. The first cell alone gave an n-type limit of −0.10 eV. In our tests, doubling the cell once more moved such defects' pinning levels by 0.03 eV on average, either way, and by 0.16 at most.", "p-type limit: not settled, since the atoms didn't settle around one form of Sc on O (5+), which might pin first. The structures that did settle put it at 0.80 eV or more, counted from the valence-band top into the gap. With the Fermi level at that value, the O vacancy (2+) costs nothing. This is with chemical potentials, counted from the elements at 0 K, of −8.04 eV for Y, −7.99 eV for Sc and −1.10 eV for O, in equilibrium with O₂ gas at 1000 K and 1 bar, solid Sc₂O₃ from the Materials Project and solid Y₃ScO₆ (structure by analogy).", "In that growth, with the Fermi level at the valence-band top, the formation energies, in the order in which the donors would pin it, are −1.60 eV for the O vacancy (2+), −1.47 eV for interstitial Sc (3+), −1.71 eV for Sc on O (5+), −0.28 eV for interstitial Y (3+), 0.59 eV for Y on O (5+), 0.74 eV for Sc on O (4+, spin 1/2), 2.62 eV for Y on O (4+, spin 1/2), 2.56 eV for interstitial Sc (2+, spin 1/2), 4.00 eV for Sc on O (3+), 3.06 eV for interstitial Y (2+, spin 1/2), 1.64 eV for the O vacancy (+, spin 1/2), 5.66 eV for Y on O (3+), 4.76 eV for O on Sc (2+, spin 1/2), 7.78 eV for Sc on O (2+, spin 1/2), 9.33 eV for Y on O (2+, spin 1/2), 5.29 eV for O on Y (+, spin 1), 5.30 eV for O on Sc (+, spin 1), 12.17 eV for Sc on O (+, spin 1) and 13.73 eV for Y on O (+). Around the O vacancy (2+), its 2 nearest Sc (at first 2.12 to 2.19 Å away) move about 0.3 Å outwards, and its 2 nearest Y (at first 2.28 Å away) move about 0.2 Å outwards.", "n-type limit: −0.03 eV, counted from the conduction-band bottom into the gap, and so inside the band. Only with the Fermi level there would interstitial O (2−) cost nothing. In a gap this wide, the error in that edge leaves it open whether n-type doping is hindered. This is with chemical potentials, counted from the elements at 0 K, of −0.05 eV for Y, 0.00 eV for Sc and −6.43 eV for O, in equilibrium with elemental Sc, solid Sc₂O₃ from the Materials Project and solid Y₃ScO₆ (structure by analogy).", "In that growth, with the Fermi level at the conduction-band bottom, the formation energies, in the order in which the acceptors would pin it, are 0.06 eV for interstitial O (2−), 1.09 eV for the Sc vacancy (3−), 2.15 eV for O on Sc (5−), 1.59 eV for the Y vacancy (3−), 2.73 eV for O on Y (5−), 2.44 eV for Sc on O (3−), 3.66 eV for Y on O (4−, spin 1/2), 2.44 eV for Sc on O (2−, spin 3/2), 3.96 eV for Y on O (3−, spin 1), 5.36 eV for O on Sc (4−, spin 1/2), 5.81 eV for O on Y (4−, spin 1/2), 3.94 eV for Y on O (2−, spin 1/2), 7.96 eV for O on Sc (3−), 5.37 eV for the Sc vacancy (2−, spin 1/2), 5.68 eV for the Y vacancy (2−, spin 1/2), 2.88 eV for Sc on O (−, spin 1), 8.77 eV for O on Y (3−), 4.11 eV for interstitial O (−, spin 1/2), 4.44 eV for Y on O (−, spin 1), 11.80 eV for O on Sc (2−, spin 1/2), 12.14 eV for O on Y (2−, spin 1/2), 15.23 eV for O on Sc (−) and 15.42 eV for O on Y (−). Where a defect costs more at a greater charge, by these energies it never takes that charge with the Fermi level in the gap. Interstitial O (2−) has 2 Sc at 2.04 to 2.09 Å and 2 Y at 2.21 Å.", "HSE06 often falls short in a gap this wide. DD-RSH-CAM, a hybrid whose exact exchange follows the crystal's screening in r²SCAN, puts the band edges 6.9 eV apart, by our DFT code and without spin–orbit coupling. In oxides that is often 0.5 eV or more too wide. With its edges in place of HSE06's, the same defects would give an n-type limit of 0.36 eV. In our tests on four oxides and nitrides, published n-type limits lay within about 0.2 eV of DD-RSH-CAM's, and three p-type ones between the two hybrids'.", "O on Y (3+), O on Y (2+) and O on Sc (3+) are left out, since each doesn't hold that charge here, and takes electrons from the valence band or from distant atoms. Whether a defect holds a charge was tested only in PBEsol or r²SCAN, so a state that is left out might be held with the Fermi level between r²SCAN's band edge and HSE06's.", "A self-trapped electron in the perfect crystal, which isn't counted here, costs nothing with the Fermi level 0.47 eV below the conduction-band bottom, so by this method it pins the Fermi level there first.", "A separate study of Y on Sc found a state at a charge of −1 that isn't counted here. In the same growth it would put the n-type limit at 0.50 eV, so the one that is given may be too hopeful.", "The remaining notes are on the crystal's structure and ground state.", "Another structure of this formula, one from the Materials Project in space group Pnma, lies 23 meV per atom below the crystal."]}, "run_times": {"this_property": ["Our DFT code, r²SCAN single point (40 atoms, 3×3×3 k-mesh): 17 s on 4 vCPUs (AMD EPYC).", "Our DFT code, HSE06 single point with band energies (40 atoms, 16 k-points, bands at 5 k-points): 5.4 min on 16 vCPUs (Intel Xeon).", "Our DFT code, r²SCAN single point with band energies (40 atoms, 32 k-points, bands at 4 k-points): 28 s on 4 vCPUs (Intel Xeon 6975P-C).", "Our DFT code, r²SCAN DFPT Γ-point phonons, permittivity and Born charges with their ground state (40 atoms, 3×3×3 k-mesh, further k-points of its own for the field's response): 7 s on one H100 GPU.", "pydefect, finite-size charge corrections, 202 runs: 2 to 5 s each on 4 vCPUs, summing to 12 min.", "Our DFT code, r²SCAN DFPT permittivity and Born charges with their ground state (40 atoms, 3×3×3 k-mesh, further k-points of its own for the field's response): 41 s on 16 vCPUs (AMD EPYC).", "Our DFT code, RPA@r²SCAN dielectric matrix at one q-point with its ground state (40 atoms, 1 k-point, 2,234 empty bands, 100 eV screening cutoff): 60 s on 16 vCPUs (AMD EPYC).", "Our DFT code, DD-RSH-CAM single point (40 atoms, 16 k-points): 99 s on 16 vCPUs (AMD EPYC).", "Our DFT code, DD-RSH-CAM's screened stand-in single point with band energies (40 atoms, 16 k-points, bands at 5 k-points): 3.8 min on 16 vCPUs (AMD EPYC).", "Its runs, timed or not, include those on the perfect crystal, and any on an element, but not those behind its hull of competing phases."]}}